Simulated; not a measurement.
{"material": "Sn(100) on Ga₂O₃(100) (β-gallia structure)", "family": "metal films on oxides and halides", "design": {"metal": "Sn(100)", "substrate": "Ga2O3(100)"}, "interface": "Sn(100) on Ga₂O₃(100) (β-gallia structure)", "metal_structure": "β-tin", "model": "A clean film on a clean face, at 0 K. It is strained to a common cell with at least six of its atoms to a layer, and never to a smaller one or a multiple of that, even where the two lattices match, so it usually meets the face at many different sites. The work of adhesion is the work to part them, or twice the metal's surface energy if that is less. The contact angle follows from it by the Young–Dupré equation.", "method": "r²SCAN+rVV10 with PAW, in the DFT code. The learned potential PET-MAD searched for the face's reconstruction and the film's placing, and DFT relaxed the lowest that it found, with the ceramic's lower half held and the film's outer layers rigid. There is no dipole correction. Each material's crystal, the ceramic's surface energy and the metal's were calculated once beforehand, and aren't among this design's timed runs. The crystals are from the DFT code, and a surface energy whose method isn't given above is from the DFT code.", "check_against_measurements": {"summary": "The work of adhesion was compared with published wetting, mostly read at second hand (Harding 1970, Ogino 1973, Li 1992, Gladkikh 2015, and others). Nearly all is of liquid drops, whose works were divided by 0.78, the median ratio of the liquids' measured tensions to the calculated surface energies. On 46 pairs, changes were 0.73 J/m² off, against 0.84 for predicting none, but changes of substrate alone were no better than predicting none, and Fe, Co and Ni on silica came out about 1 J/m² too low. So the least change is supported only for a change of metal. A single contact angle, fitted to all pairs, does better, at 0.60. Pairs that reacted in the laboratory were left out, though some are allowed here, such as Ti on MgO. The angle was not scored, and the height and the barrier are unchecked. Three pairs that were found later, on Y₂O₃ and BaTiO₃, were missed by 0.4 to 0.6 J/m², and leave those figures nearly as they are. Only 16 of the listed crystals were compared, so the rest are unchecked, as are films of Sb, Bi and compounds.", "properties": {"work of adhesion": {"bar": "missed, with an error in a change of 0.73 J/m² where at most 0.45 was allowed, and 73% of signs right where 80% were needed", "least_change_taken_as_resolved": "0.8 J/m²"}}, "failed": {"a work of adhesion's change between two substrates": "an error in a change of 0.68 J/m², against a bar of 0.45 and 0.60 for predicting no change"}}, "known_limit": "The work to part is the strained film's, while the metal's surface energy is the unstrained one. The contact angle, the cap on the work of adhesion and any interface energy therefore mix the two, and may be biased where the strain changes the film's area by over 5%, as it does in this cell. The size of that bias wasn't calculated.", "warnings": ["A barrier below about 1 eV may be no barrier at all, since r²SCAN's Fermi level stops near its own conduction edge, which lies up to 0.8 eV below HSE06's."], "work_of_adhesion_J_per_m2": 0.42, "work_to_part_J_per_m2": 0.42, "work_to_part_before_sides_relax_J_per_m2": 0.43, "work_to_part_by_PET_MAD_J_per_m2": 0.15, "given_back_as_sides_relax_J_per_m2": {"film": 0.0, "ceramic": 0.01}, "contact_angle_degrees": null, "metal_surface_energy_J_per_m2": 0.59, "ceramic_surface_energy_mean_of_both_faces_J_per_m2": 0.88, "first_layer_above_highest_ceramic_atom_angstrom": 3.03, "first_layer_to_nearest_ceramic_atom": {"Sn–O": {"least_angstrom": 3.12, "mean_angstrom": 3.27, "film_atoms": 12, "film_atoms_near_the_least": 11, "near_means_within_angstrom": 0.35}, "Sn–Ga": {"least_angstrom": 3.37, "mean_angstrom": 3.73, "film_atoms": 12, "film_atoms_near_the_least": 6, "near_means_within_angstrom": 0.35}}, "in_the_top_angstrom_of_a_cell_of_the_bare_face": "2 O and 2 Ga", "area_angstrom2": 123.0, "film_principal_strains": [0.0685, 0.0364], "angle_as_laid_between_film_shortest_in_plane_bond_and_face_shortest_repeat_degrees": 12.9, "k_mesh": [4, 2, 1], "electron_barrier_with_HSE06_edges_eV": 0.45, "ceramic_HSE06_gap_on_its_mesh_eV": 4.28, "barrier_range_over_the_middle_atoms_eV": 0.54, "barrier_definition": "The bulk's HSE06 conduction edge, lined up on the electrostatic potential at the slab's middle atoms, less the slab's r²SCAN+rVV10 Fermi level. The range is the span of those atoms' line-ups. That span is between single sites of a thin, relaxed slab, and isn't the mean's error. In 173 test designs the innermost atoms alone moved the mean by at most about 0.25 eV.", "crystals": ["Ga₂O₃ is indexed in C2/m, with a = 12.210 Å, b = 3.032 Å, c = 5.794 Å, β = 103.8°, as DFT relaxed it."], "structure_relaxed_by_PET_MAD": {"cell_angstrom": [[3.032, 5.794, 0.0], [-15.161, 11.588, 0.0], [0.0, 0.0, 32.702]], "elements": ["O", "O", "O", "O", "O", "O", "O", "O", "O", "O", "O", "O", "O", "O", "Ga", "Ga", "Ga", "Ga", "Ga", "Ga", "Ga", "Ga", "Ga", "Ga", "Ga", "Ga", "Ga", "Ga", "O", "O", "O", "O", "O", "O", "O", "O", "O", "O", "O", "O", "O", "O", "Ga", "Ga", "Ga", "Ga", "Ga", "Ga", "Ga", "Ga", "Ga", "Ga", "Ga", "Ga", "Ga", "Ga", "O", "O", "O", "O", "O", "O", "O", "O", "O", "O", "O", "O", "O", "O", "O", "O", "O", "O", "O", "O", "O", "O", "O", "O", "O", "O", "O", "O", "Ga", "Ga", "Ga", "Ga", "Ga", "Ga", "Ga", "Ga", "Ga", "Ga", "Ga", "Ga", "Ga", "Ga", "O", "O", "O", "O", "O", "O", "O", "O", "O", "O", "O", "O", "O", "O", "Ga", "Ga", "Ga", "Ga", "Ga", "Ga", "Ga", "Ga", "Ga", "Ga", "Ga", "Ga", "Ga", "Ga", "O", "O", "O", "O", "O", "O", "O", "O", "O", "O", "O", "O", "O", "O", "Sn", "Sn", "Sn", "Sn", "Sn", "Sn", "Sn", "Sn", "Sn", "Sn", "Sn", "Sn", "Sn", "Sn", "Sn", "Sn", "Sn", "Sn", "Sn", "Sn", "Sn", "Sn", "Sn", "Sn", "Sn", "Sn", "Sn", "Sn", "Sn", "Sn", "Sn", "Sn", "Sn", "Sn", "Sn", "Sn", "Sn", "Sn", "Sn", "Sn", "Sn", "Sn", "Sn", "Sn", "Sn", "Sn", "Sn", "Sn"], "positions_angstrom": [[-12.13, 17.211, 5.5], [-12.13, 11.416, 5.5], [-6.066, 11.416, 5.5], [-9.098, 11.416, 5.5], [-6.066, 5.622, 5.5], [-0.001, 5.622, 5.5], [-3.034, 5.622, 5.5], [-12.127, 14.701, 5.521], [-9.095, 14.701, 5.521], [-6.063, 8.907, 5.521], [-9.095, 8.907, 5.521], [-3.031, 8.907, 5.521], [0.002, 3.113, 5.521], [-3.031, 3.113, 5.521], [-10.614, 15.959, 5.765], [-10.614, 10.165, 5.765], [-4.549, 10.165, 5.765], [-7.582, 10.165, 5.765], [-4.549, 4.37, 5.765], [1.515, 4.37, 5.765], [-1.517, 4.37, 5.765], [-12.128, 13.054, 6.404], [-9.096, 13.054, 6.404], [-6.063, 7.26, 6.404], [-9.096, 7.26, 6.404], [-3.031, 7.26, 6.404], [0.001, 1.465, 6.404], [0.001, 7.26, 6.404], [-10.612, 13.045, 7.475], [-7.58, 13.045, 7.475], [-4.548, 7.25, 7.475], [-7.58, 7.25, 7.475], [-1.515, 7.25, 7.475], [-13.644, 13.045, 7.475], [-1.515, 1.456, 7.475], [-10.612, 15.991, 7.658], [-10.612, 10.197, 7.658], [-4.548, 10.197, 7.658], [-7.58, 10.197, 7.658], [-4.548, 4.403, 7.658], [1.517, 4.403, 7.658], [-1.515, 4.403, 7.658], [-12.128, 15.955, 8.669], [-12.128, 10.16, 8.669], [-6.064, 10.16, 8.669], [-9.096, 10.16, 8.669], [-3.032, 10.16, 8.669], [0.001, 4.366, 8.669], [-3.032, 4.366, 8.669], [-10.613, 13.144, 9.451], [-7.581, 13.144, 9.451], [-4.548, 7.35, 9.451], [-7.581, 7.35, 9.451], [-1.516, 7.35, 9.451], [-13.645, 13.144, 9.451], [-1.516, 1.556, 9.451], [-12.129, 14.352, 9.529], [-9.097, 14.352, 9.529], [-6.064, 8.558, 9.529], [-9.097, 8.558, 9.529], [-3.032, 8.558, 9.529], [0.0, 2.764, 9.529], [-3.032, 2.764, 9.529], [-12.129, 11.746, 9.618], [-9.097, 11.746, 9.618], [-6.064, 5.952, 9.618], [-6.064, 11.746, 9.618], [-3.032, 5.952, 9.618], [-0.0, 0.158, 9.618], [0.0, 5.952, 9.618], [-10.613, 12.92, 11.472], [-7.581, 12.921, 11.471], [-4.549, 7.127, 11.47], [-7.581, 7.127, 11.472], [-1.516, 7.127, 11.471], [-13.645, 12.92, 11.471], [-1.516, 1.332, 11.471], [-10.611, 16.139, 11.555], [-10.613, 10.346, 11.559], [-4.551, 10.347, 11.55], [-7.583, 10.346, 11.558], [-4.55, 4.553, 11.549], [1.518, 4.552, 11.551], [-1.516, 4.552, 11.547], [-12.128, 17.341, 11.634], [-12.13, 11.548, 11.636], [-6.067, 11.548, 11.634], [-9.098, 11.548, 11.635], [-6.066, 5.753, 11.632], [-0.0, 5.752, 11.632], [-3.033, 5.752, 11.632], [-10.61, 14.524, 12.384], [-10.611, 8.729, 12.385], [-4.549, 8.732, 12.379], [-7.58, 8.729, 12.387], [-1.516, 8.732, 12.38], [1.517, 2.937, 12.381], [-1.515, 2.938, 12.38], [-12.128, 14.488, 13.422], [-9.094, 14.481, 13.426], [-6.062, 8.699, 13.423], [-9.097, 8.688, 13.428], [-3.033, 8.703, 13.419], [0.001, 2.906, 13.42], [-3.032, 2.911, 13.42], [-12.132, 11.642, 13.624], [-9.097, 11.645, 13.623], [-6.067, 5.846, 13.618], [-6.067, 11.643, 13.623], [-3.031, 5.844, 13.618], [0.002, 0.051, 13.621], [-0.001, 5.844, 13.616], [-10.615, 11.625, 14.666], [-7.582, 11.621, 14.669], [-4.548, 5.833, 14.66], [-7.581, 5.835, 14.665], [-1.516, 5.836, 14.665], [-13.647, 11.628, 14.674], [1.515, 5.836, 14.659], [-12.13, 14.519, 15.304], [-9.098, 14.521, 15.31], [-6.063, 8.726, 15.309], [-9.09, 8.72, 15.315], [-3.031, 8.718, 15.303], [-0.003, 2.929, 15.305], [-3.037, 2.93, 15.305], [-10.613, 15.779, 15.583], [-10.614, 9.979, 15.569], [-4.552, 9.994, 15.594], [-7.582, 9.987, 15.583], [-4.554, 4.197, 15.585], [1.515, 4.197, 15.585], [-1.513, 4.198, 15.589], [-10.612, 13.254, 15.615], [-7.582, 13.24, 15.639], [-4.541, 7.462, 15.597], [-7.574, 7.461, 15.607], [-1.514, 7.465, 15.596], [-13.651, 13.26, 15.607], [-1.518, 1.672, 15.594], [0.653, 8.018, 18.777], [2.107, 10.958, 18.716], [-3.457, 13.854, 18.788], [-8.985, 16.733, 18.749], [-4.92, 10.907, 18.665], [-7.478, 19.626, 18.738], [3.399, 6.544, 18.763], [4.87, 9.473, 18.736], [-0.699, 12.38, 18.722], [-6.236, 15.265, 18.823], [-2.144, 9.443, 18.758], [-7.718, 12.402, 18.577], [2.553, 5.004, 21.414], [4.081, 7.911, 21.415], [-1.485, 10.809, 21.412], [-7.082, 13.645, 21.383], [0.022, 13.69, 21.407], [-5.51, 16.626, 21.412], [-0.105, 6.688, 21.415], [1.424, 9.606, 21.402], [-4.158, 12.477, 21.407], [-9.705, 15.39, 21.408], [-2.609, 15.413, 21.394], [-8.187, 18.28, 21.413], [0.406, 7.657, 24.268], [1.923, 10.554, 24.268], [-3.636, 13.451, 24.268], [-9.196, 16.348, 24.268], [-5.153, 10.554, 24.268], [-7.68, 19.245, 24.268], [3.565, 6.933, 24.268], [5.081, 9.83, 24.268], [-0.478, 12.727, 24.268], [-6.037, 15.624, 24.268], [-1.994, 9.83, 24.268], [-7.553, 12.727, 24.268], [2.428, 4.76, 27.202], [3.944, 7.657, 27.202], [-1.615, 10.554, 27.202], [-7.174, 13.451, 27.202], [-0.099, 13.451, 27.202], [-5.658, 16.348, 27.202], [0.028, 6.933, 27.202], [1.544, 9.83, 27.202], [-4.016, 12.727, 27.202], [-9.575, 15.624, 27.202], [-2.499, 15.624, 27.202], [-8.058, 18.521, 27.202]]}, "structure_relaxed_by_DFT": {"cell_angstrom": [[3.032, 5.794, 0.0], [-15.161, 11.588, 0.0], [0.0, 0.0, 32.702]], "elements": ["O", "O", "O", "O", "O", "O", "O", "O", "O", "O", "O", "O", "O", "O", "Ga", "Ga", "Ga", "Ga", "Ga", "Ga", "Ga", "Ga", "Ga", "Ga", "Ga", "Ga", "Ga", "Ga", "O", "O", "O", "O", "O", "O", "O", "O", "O", "O", "O", "O", "O", "O", "Ga", "Ga", "Ga", "Ga", "Ga", "Ga", "Ga", "Ga", "Ga", "Ga", "Ga", "Ga", "Ga", "Ga", "O", "O", "O", "O", "O", "O", "O", "O", "O", "O", "O", "O", "O", "O", "O", "O", "O", "O", "O", "O", "O", "O", "O", "O", "O", "O", "O", "O", "Ga", "Ga", "Ga", "Ga", "Ga", "Ga", "Ga", "Ga", "Ga", "Ga", "Ga", "Ga", "Ga", "Ga", "O", "O", "O", "O", "O", "O", "O", "O", "O", "O", "O", "O", "O", "O", "Ga", "Ga", "Ga", "Ga", "Ga", "Ga", "Ga", "Ga", "Ga", "Ga", "Ga", "Ga", "Ga", "Ga", "O", "O", "O", "O", "O", "O", "O", "O", "O", "O", "O", "O", "O", "O", "Sn", "Sn", "Sn", "Sn", "Sn", "Sn", "Sn", "Sn", "Sn", "Sn", "Sn", "Sn", "Sn", "Sn", "Sn", "Sn", "Sn", "Sn", "Sn", "Sn", "Sn", "Sn", "Sn", "Sn", "Sn", "Sn", "Sn", "Sn", "Sn", "Sn", "Sn", "Sn", "Sn", "Sn", "Sn", "Sn", "Sn", "Sn", "Sn", "Sn", "Sn", "Sn", "Sn", "Sn", "Sn", "Sn", "Sn", "Sn"], "positions_angstrom": [[-12.13, 17.211, 5.5], [-12.13, 11.416, 5.5], [-6.066, 11.416, 5.5], [-9.098, 11.416, 5.5], [-6.066, 5.622, 5.5], [-0.001, 5.622, 5.5], [-3.034, 5.622, 5.5], [-12.127, 14.701, 5.521], [-9.095, 14.701, 5.521], [-6.063, 8.907, 5.521], [-9.095, 8.907, 5.521], [-3.031, 8.907, 5.521], [0.002, 3.113, 5.521], [-3.031, 3.113, 5.521], [-10.614, 15.959, 5.765], [-10.614, 10.165, 5.765], [-4.549, 10.165, 5.765], [-7.582, 10.165, 5.765], [-4.549, 4.37, 5.765], [1.515, 4.37, 5.765], [-1.517, 4.37, 5.765], [-12.128, 13.054, 6.404], [-9.096, 13.054, 6.404], [-6.063, 7.26, 6.404], [-9.096, 7.26, 6.404], [-3.031, 7.26, 6.404], [0.001, 1.465, 6.404], [0.001, 7.26, 6.404], [-10.612, 13.045, 7.475], [-7.58, 13.045, 7.475], [-4.548, 7.25, 7.475], [-7.58, 7.25, 7.475], [-1.515, 7.25, 7.475], [-13.644, 13.045, 7.475], [-1.515, 1.456, 7.475], [-10.612, 15.991, 7.658], [-10.612, 10.197, 7.658], [-4.548, 10.197, 7.658], [-7.58, 10.197, 7.658], [-4.548, 4.403, 7.658], [1.517, 4.403, 7.658], [-1.515, 4.403, 7.658], [-12.128, 15.955, 8.669], [-12.128, 10.16, 8.669], [-6.064, 10.16, 8.669], [-9.096, 10.16, 8.669], [-3.032, 10.16, 8.669], [0.001, 4.366, 8.669], [-3.032, 4.366, 8.669], [-10.613, 13.144, 9.451], [-7.581, 13.144, 9.451], [-4.548, 7.35, 9.451], [-7.581, 7.35, 9.451], [-1.516, 7.35, 9.451], [-13.645, 13.144, 9.451], [-1.516, 1.556, 9.451], [-12.129, 14.352, 9.529], [-9.097, 14.352, 9.529], [-6.064, 8.558, 9.529], [-9.097, 8.558, 9.529], [-3.032, 8.558, 9.529], [0.0, 2.764, 9.529], [-3.032, 2.764, 9.529], [-12.129, 11.746, 9.618], [-9.097, 11.746, 9.618], [-6.064, 5.952, 9.618], [-6.064, 11.746, 9.618], [-3.032, 5.952, 9.618], [0.0, 0.158, 9.618], [0.0, 5.952, 9.618], [-10.613, 12.917, 11.445], [-7.579, 12.918, 11.447], [-4.549, 7.127, 11.449], [-7.58, 7.127, 11.451], [-1.516, 7.128, 11.448], [-13.645, 12.918, 11.444], [-1.518, 1.332, 11.446], [-10.612, 16.13, 11.511], [-10.611, 10.334, 11.517], [-4.549, 10.335, 11.519], [-7.581, 10.331, 11.524], [-4.549, 4.542, 11.517], [1.517, 4.544, 11.508], [-1.518, 4.544, 11.51], [-12.128, 17.333, 11.63], [-12.128, 11.536, 11.63], [-6.065, 11.536, 11.633], [-9.095, 11.536, 11.632], [-6.066, 5.744, 11.634], [-0.001, 5.745, 11.63], [-3.034, 5.746, 11.632], [-10.613, 14.523, 12.368], [-10.607, 8.727, 12.379], [-4.551, 8.73, 12.384], [-7.581, 8.727, 12.395], [-1.517, 8.731, 12.382], [1.518, 2.936, 12.364], [-1.522, 2.938, 12.37], [-12.13, 14.492, 13.391], [-9.098, 14.487, 13.391], [-6.062, 8.697, 13.414], [-9.1, 8.694, 13.414], [-3.033, 8.702, 13.404], [0.0, 2.908, 13.383], [-3.031, 2.909, 13.403], [-12.132, 11.639, 13.576], [-9.099, 11.64, 13.578], [-6.064, 5.841, 13.58], [-6.066, 11.638, 13.579], [-3.029, 5.841, 13.578], [0.001, 0.047, 13.574], [0.001, 5.84, 13.575], [-10.616, 11.621, 14.633], [-7.582, 11.621, 14.634], [-4.546, 5.832, 14.634], [-7.581, 5.829, 14.635], [-1.514, 5.834, 14.635], [-13.646, 11.623, 14.635], [1.518, 5.832, 14.63], [-12.13, 14.514, 15.288], [-9.1, 14.517, 15.284], [-6.066, 8.721, 15.321], [-9.096, 8.718, 15.323], [-3.029, 8.718, 15.304], [0.001, 2.926, 15.274], [-3.031, 2.928, 15.306], [-10.617, 15.774, 15.506], [-10.627, 9.979, 15.504], [-4.546, 9.988, 15.528], [-7.581, 9.985, 15.513], [-4.543, 4.194, 15.52], [1.515, 4.189, 15.51], [-1.504, 4.193, 15.524], [-10.617, 13.253, 15.537], [-7.594, 13.247, 15.554], [-4.539, 7.459, 15.538], [-7.585, 7.455, 15.538], [-1.512, 7.463, 15.529], [-13.649, 13.258, 15.53], [-1.506, 1.67, 15.521], [0.631, 8.031, 18.607], [2.131, 10.996, 18.558], [-3.414, 13.877, 18.61], [-8.973, 16.752, 18.591], [-4.907, 10.986, 18.54], [-7.454, 19.652, 18.591], [3.359, 6.511, 18.588], [4.856, 9.449, 18.593], [-0.716, 12.319, 18.57], [-6.248, 15.242, 18.605], [-2.206, 9.411, 18.602], [-7.772, 12.292, 18.529], [2.594, 5.068, 21.273], [4.113, 7.951, 21.256], [-1.444, 10.862, 21.271], [-7.036, 13.724, 21.224], [0.058, 13.736, 21.256], [-5.482, 16.647, 21.268], [-0.142, 6.63, 21.271], [1.396, 9.548, 21.238], [-4.187, 12.428, 21.265], [-9.739, 15.334, 21.263], [-2.635, 15.355, 21.237], [-8.218, 18.214, 21.269], [0.408, 7.658, 24.091], [1.924, 10.555, 24.091], [-3.635, 13.452, 24.091], [-9.194, 16.349, 24.091], [-5.151, 10.555, 24.091], [-7.678, 19.246, 24.091], [3.567, 6.933, 24.091], [5.083, 9.83, 24.091], [-0.476, 12.727, 24.091], [-6.035, 15.624, 24.091], [-1.992, 9.83, 24.091], [-7.552, 12.727, 24.091], [2.43, 4.76, 27.025], [3.946, 7.658, 27.025], [-1.613, 10.554, 27.025], [-7.172, 13.452, 27.025], [-0.097, 13.452, 27.025], [-5.656, 16.349, 27.025], [0.029, 6.933, 27.025], [1.545, 9.83, 27.025], [-4.014, 12.727, 27.025], [-9.573, 15.624, 27.025], [-2.498, 15.624, 27.025], [-8.057, 18.522, 27.025]]}, "notes_on_the_results": {"why_null": "Values of contact_angle_degrees that aren't known to be sound are left out."}, "run_times": ["search of a film's placings with PET-MAD (188 atoms): 99 s on 16 vCPUs (AMD EPYC).", "r²SCAN+rVV10 relaxation of a slab, 5 runs (48 to 188 atoms): 40 to 1,039 s each on 16 vCPUs (AMD EPYC, Intel Xeon).", "r²SCAN+rVV10 relaxation of a joined cell (188 atoms): 314 s on 32 vCPUs (AMD EPYC).", "r²SCAN+rVV10 relaxation of a bare slab, 2 runs (140 atoms): 120 to 623 s each on 16 vCPUs (AMD EPYC, Intel Xeon).", "r²SCAN+rVV10 relaxation of a bare film in the DFT code, 2 runs (48 atoms): 86 to 104 s each on 16 vCPUs (AMD EPYC).", "r²SCAN+rVV10 single point of a crystal (10 atoms): 9 s on 16 vCPUs (Intel Xeon).", "HSE06 single point of a crystal (10 atoms): 11 s on 16 vCPUs (AMD EPYC).", "r²SCAN+rVV10 single point of a joined cell (188 atoms): 77 s on 32 vCPUs (AMD EPYC)."]}